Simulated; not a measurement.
{"formula": "Ba2NdNbO6", "space_group": "C2/m", "property": "phonon spectrum", "method": {"name": "harmonic phonons by finite displacements in r²SCAN", "program": "Our DFT code for the forces and phonopy 4.13 for the interpolation, with our own scripts for the force constants and sums", "known_error": "In our tests of r²SCAN on insulators without moments, the highest optical frequency at Γ, without any longitudinal shift, was typically 1.3% from the measured one (91 crystals) and the entropy at 298 K 1.2% (62), with nine in ten within about 6 and 4%, but one soft polar mode was 30% too low."}, "notes": ["The force constants are from frozen waves at 6 distinct wavevectors, on a superlattice that is at least 12 Å across.", "The LO–TO splitting is from Born charges and ε∞ found by perturbation theory in our DFT code with r²SCAN.", "The sums over the modes are given whether or not the crystal survives to each temperature, and leave out anharmonicity and thermal expansion.", "The sums also lack the part of the 4f electrons that are held in the core.", "An instability between the calculated wavevectors could be missed, as could a weak one to a uniform strain.", "The Debye temperature is that of a Debye spectrum with the same mean frequency, and can lie far from the usual one, which rests on the sound waves.", "Wavevectors q are in the reciprocal axes of the conventional cell.", "Our tests of these vibrations against measurement had no crystal with a partly filled 4f shell in the core.", "The remaining notes are on the crystal's structure and ground state.", "Nd is calculated as trivalent, with its 4f electrons held in the core, so their moment and levels are left out. Its PAW file is pslibrary's, regenerated with an added f projector that was set by agreement with VASP.", "The gap in r²SCAN is usually too narrow, but the 4f levels that are left out, above all Pr's and Tb's, can really lie inside a wide gap, and make the real one narrower still."], "caution": "Some of these results are doubtful; see the notes after them.", "values": {"has_imaginary_modes": false, "highest_frequency_cm-1": 780, "optical_frequencies_at_gamma_cm-1": [57, 59, 88, 98, 101, 106, 108, 124, 148, 150, 165, 167, 189, 197, 242, 286, 292, 297, 361, 366, 383, 468, 470, 485, 530, 532, 778], "frequencies_at_zone_boundary_cm-1": {"q = (1, 0, 0)": [16, 55, 64, 82, 89, 100, 105, 107, 108, 116, 152, 170, 179, 183, 187, 222, 231, 236, 321, 324, 338, 349, 409, 412, 459, 461, 484, 536, 669, 765], "q = (0, 0, 1/2)": [48, 62, 62, 73, 78, 82, 90, 116, 132, 149, 158, 167, 169, 172, 191, 197, 239, 263, 298, 300, 335, 346, 408, 411, 502, 504, 506, 509, 704, 756], "q = (1/2, 1/2, 0)": [52, 68, 72, 77, 82, 89, 106, 129, 132, 154, 159, 169, 173, 186, 194, 222, 223, 247, 302, 316, 338, 358, 390, 393, 500, 503, 510, 512, 705, 755], "q = (1, 0, 1/2)": [54, 64, 68, 72, 74, 79, 83, 121, 138, 156, 158, 163, 170, 171, 194, 196, 235, 256, 296, 306, 342, 350, 405, 412, 502, 503, 505, 507, 706, 756], "q = (1/2, 1/2, 1/2)": [60, 64, 74, 79, 79, 98, 98, 101, 110, 134, 154, 161, 188, 191, 194, 205, 217, 243, 323, 327, 329, 337, 411, 412, 461, 466, 473, 536, 675, 763]}, "dispersion_cm-1": {"(ζ, 0, 0)": {"ζ = 0": [0, 0, 0, 57, 59, 88, 98, 101, 108, 120, 124, 148, 165, 167, 189, 197, 222, 251, 286, 296, 361, 366, 374, 383, 470, 485, 530, 532, 668, 778], "ζ = 1/2": [11, 51, 67, 81, 87, 87, 103, 104, 114, 118, 136, 159, 173, 183, 189, 199, 218, 246, 297, 310, 348, 369, 390, 396, 466, 483, 505, 534, 675, 770], "ζ = 1": [16, 55, 64, 82, 89, 100, 105, 107, 108, 116, 152, 170, 179, 183, 187, 222, 231, 236, 321, 324, 338, 349, 409, 412, 459, 461, 484, 536, 669, 765]}, "(0, ζ, 0)": {"ζ = 0": [0, 0, 0, 57, 59, 98, 101, 106, 108, 117, 124, 150, 163, 165, 188, 189, 240, 242, 292, 297, 361, 361, 366, 383, 468, 485, 530, 532, 672, 778], "ζ = 1/2*": [51, 59, 72, 77, 87, 99, 102, 118, 133, 136, 149, 168, 181, 182, 192, 221, 229, 235, 296, 309, 334, 364, 391, 396, 461, 495, 505, 506, 687, 751], "ζ = 1": [16, 55, 64, 82, 89, 100, 105, 107, 108, 116, 152, 170, 179, 183, 187, 222, 231, 236, 321, 324, 338, 349, 409, 412, 459, 461, 484, 536, 669, 765]}, "(0, 0, ζ)": {"ζ = 0": [0, 0, 0, 57, 59, 88, 98, 101, 108, 108, 128, 148, 152, 167, 189, 197, 234, 248, 286, 295, 361, 366, 383, 383, 470, 476, 530, 532, 674, 778], "ζ = 1/4*": [28, 46, 68, 77, 84, 87, 95, 106, 108, 121, 127, 156, 164, 171, 179, 221, 231, 252, 285, 294, 352, 359, 395, 398, 475, 482, 528, 529, 683, 773], "ζ = 1/2": [48, 62, 62, 73, 78, 82, 90, 116, 132, 149, 158, 167, 169, 172, 191, 197, 239, 263, 298, 300, 335, 346, 408, 411, 502, 504, 506, 509, 704, 756]}}, "density_of_states": {"bin_width_cm-1": 40, "percent_of_modes": [1, 13, 13, 11, 12, 7, 3, 6, 7, 3, 4, 4, 7, 3, 0, 0, 0, 3, 1, 2]}, "mean_frequency_cm-1": 267, "mean_frequency_by_element_cm-1": {"Ba": 91, "Nd": 149, "Nb": 244, "O": 348}, "debye_temperature_of_the_mean_frequency_K": 511, "widest_gap_cm-1": 120, "branch_groups": [{"branches": 18, "range_cm-1": [0, 263], "kinetic_energy_percent": {"O": 42, "Ba": 33, "Nd": 16}}, {"branches": 6, "range_cm-1": [279, 416], "kinetic_energy_percent": {"O": 75, "Nb": 21}}, {"branches": 4, "range_cm-1": [456, 548], "kinetic_energy_percent": {"O": 98}}, {"branches": 1, "range_cm-1": [668, 706], "kinetic_energy_percent": {"O": 94}}, {"branches": 1, "range_cm-1": [750, 780], "kinetic_energy_percent": {"O": 99}}], "zero_point_energy_meV_per_atom": 49.6, "vibrational_free_energy_meV_per_atom": {"50 K": 49, "100 K": 46, "200 K": 31, "298 K": 6, "600 K": -107, "1000 K": -314}, "vibrational_entropy_J_per_K_mol_atoms": {"50 K": 3.2, "100 K": 9.2, "200 K": 19.7, "298 K": 27.5, "600 K": 43.4, "1000 K": 55.7}, "isochoric_heat_capacity_J_per_K_mol_atoms": {"50 K": 5.9, "100 K": 11.8, "200 K": 18.2, "298 K": 21.1, "600 K": 23.8, "1000 K": 24.5}, "isochoric_specific_heat_at_298_K_J_per_g_K": 0.346, "mean_on_site_force_constant_N_per_m": {"Ba": 88, "Nd": 231, "Nb": 402, "O": 148}, "rms_displacement_along_one_axis_at_298_K_Å": null, "rms_displacement_along_one_axis_at_0_K_Å": null, "rms_displacement_by_axis_at_298_K_Å": null}, "structure": {"cell": {"a": 10.483, "b": 6.064, "c": 6.119, "beta": 125.28}, "sites": [["Ba", "4i", 0.2486, 0, 0.7434], ["Nd", "2a", 0, 0, 0], ["Nb", "2d", 0, 0.5, 0.5], ["O", "4i", 0.271, 0, 0.2061], ["O", "8j", 0.0351, 0.2678, 0.3072]], "relaxed_in": "r²SCAN", "starting_structure": "a measured one from the Crystallography Open Database"}, "ground_state": {"method": "r²SCAN", "program": "our DFT code", "energy_above_hull_meV_per_atom": 0, "magnetic_order_without_4f_moments": "none"}, "notes_on_the_results": {"notes": ["No mode is imaginary at the wavevectors that were calculated. Between them the interpolation dips to 28i cm⁻¹ in a few modes, which is probably its own error. Calculated directly at q = (1/2, 0, 0), where it gave 28i, the lowest mode is 11 cm⁻¹.", "The optical frequencies at Γ are without the shift of the longitudinal modes, which takes none above the highest.", "The zone's boundary is listed only where a wave doubles the cell. The softest mode there has 53% of its kinetic energy on Ba and 47% on O. O moves furthest.", "The displacements are unsettled and may be far off, and the sums at 50 to 200 K are less sure than the rest, since they rest on the longest waves, which the interpolation makes too soft.", "The dispersion's lines are in the reciprocal axes of the conventional cell, and run from Γ up to the wave that doubles the primitive cell. A point with * is interpolated, which is least sure for the lowest branches, and can make a real mode imaginary. At ζ = 0 the longitudinal modes have their shift for that direction. Here the interpolation may well make the lowest modes too soft."]}, "run_times": {"this_property": ["Our DFT code, r²SCAN single point, 86 runs: from 12 s (10 atoms, 4×4×4 k-mesh) to 37 s (20 atoms, 32 k-points) on 4 vCPUs (AMD EPYC), summing to 38 min.", "Our DFT code, r²SCAN single point, 9 runs (40 atoms, 18 k-points): 19 to 28 s each on 16 vCPUs (AMD EPYC), summing to 3.4 min.", "Our DFT code, r²SCAN DFPT permittivity and Born charges with their ground state (10 atoms, 4×4×4 k-mesh, 4×4×4 k-mesh for the field's response in a reduced basis, 288-point k-mesh for the sum of the electric susceptibility): 87 s on 16 vCPUs (AMD EPYC).", "phonopy, phonon spectrum and thermal properties from given force constants (10 atoms): 7 s on 4 vCPUs (AMD EPYC).", "phonopy, phonon density of states from given force constants (10 atoms): 4 s on 4 vCPUs (AMD EPYC).", "phonopy, phonon dispersion from given force constants (10 atoms): 2 s on 4 vCPUs (AMD EPYC).", "Together these used 3.8 vCPU-hours."]}}